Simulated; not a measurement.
{"material": "amorphous Zr₈₄Al₁₆ oxide", "family": "amorphous high-κ oxides", "design": {"base": "Zr", "second": "Al", "second_percent": 16, "third": null, "third_percent": 0, "fourth": null, "fourth_percent": 0, "nitrogen": 0}, "nominal_atomic_percent": {"Al": 5.48, "O": 65.75, "Zr": 28.77}, "method": "One cell of this glass, which learned potentials quenched from the melt and DFT then relaxed. One cell's values scatter about the glass's. Springs kept the hot anions from pairing. So fast a quench leaves more disorder than a real glass has, and the composition may really crystallise or unmix. VASP then calculated the cells in r²SCAN+rVV10 at one k-point, without spin. A cell counts as relaxed if no force is over 0.15 eV/Å. A learned potential proposes how the ions follow a strain or a field, and directions in which it slides are pinned. That can leave one cell's modulus a fifth too high. The moduli are Voigt's averages, an upper bound. Neighbours are counted within 1.32 times the cation's usual distance to its three nearest anions, and their means are over the cations. The mean bond length averages each kind of bond's median. The formation energy is from the elements' crystals and molecules, whose runs had their own cutoff and k-meshes, with no correction. The electrons' responses are plain r²SCAN's. The spectrum is of independent electrons on a finer mesh, with the empty bands raised by HSE06's shift. Tauc's line is fitted where α is 30,000 to 200,000 per cm, and no gap is given where it ends well below the cells' lowest transitions. The index is at 633 nm, from ε∞ in a finite field, with that spectrum's dispersion.", "check_against_measurements": {"summary": "Against measurements on dense films and bulk glasses of oxides and oxynitrides, this method's mean error, and its root-mean-square error in a change, were: density 1% low and 5% (45 cases); Young's modulus 18% low and 21% (29 cases); index 1% high and 3% (34 cases); dielectric constant κ 3% low and 37% (76 cases); Tauc gap 13% low and 23% (31 cases, and 1 with no value). Over amorphous materials of all sorts, they were 1% high and 2% for 50 bond lengths, and 1% high and 13% for 53 coordination numbers. No formation energy or thermal conductivity was compared.", "properties": {"density": {"bar": "met", "least_change_taken_as_resolved": "12%"}, "Young's modulus": {"bar": "missed, with an error in a change of 21% (23% among films), against a bar of 11% and 64% for predicting no change", "least_change_taken_as_resolved": "26%"}, "refractive index": {"bar": "missed, with an error in a change of 4.1% among films, against a bar of 3.5% and 19% for predicting no change", "least_change_taken_as_resolved": "7%"}, "dielectric constant κ": {"bar": "missed, with an error in a change of 37% (45% among films), against a bar of 15% and 90% for predicting no change", "least_change_taken_as_resolved": "57%"}, "Tauc gap": {"bar": "missed, with an error in a change of 23%, against a bar of 9% and 39% for predicting no change", "least_change_taken_as_resolved": "26%"}, "mean bond length": {"bar": "missed, with an error in a change of 2.7% among films, against a bar of 2% and 22% for predicting no change", "least_change_taken_as_resolved": "4%"}, "mean coordination number": {"bar": "missed, with an error in a change of 13% (15% among films), against a bar of 10% and 69% for predicting no change", "least_change_taken_as_resolved": "17%"}}}, "known_limit": "In the comparison with measurements, five of nine films with much La or Zr had a calculated κ of 1.6 to 1.8 times the measured one, though two of LaLuO₃ had a third too little. So a rise in κ that comes from adding either may not be real.", "atoms_in_the_cell": {"Al": 4, "O": 64, "Zr": 29}, "density_g_per_cm3": 5.383, "youngs_modulus_gpa": 168.759, "mean_coordination": 6.455, "mean_bond_length_angstrom": 2.1, "formation_energy_ev_per_atom": -3.639, "static_dielectric_constant": 22.592, "refractive_index": 2.166, "tauc_gap_ev": 5.142, "bulk_modulus_gpa": 156.597, "shear_modulus_gpa": 63.905, "electronic_dielectric_constant": 4.536, "hse06_gap_between_levels_at_gamma_ev": 5.132, "failures": [], "structure_from_the_learned_potential": {"cubic_cell_side_angstrom": 10.524, "positions_angstrom": {"Al": [[4.132, 3.696, 0.095], [4.659, 5.363, 5.123], [0.336, 0.411, 0.12], [5.606, 0.814, 4.414]], "O": [[9.533, 9.469, 2.871], [1.99, 1.235, 0.74], [10.331, 1.702, 9.521], [8.722, 4.506, 5.09], [7.626, 5.309, 2.103], [10.235, 2.813, 3.62], [9.311, 9.997, 10.273], [4.528, 6.972, 4.401], [0.864, 2.081, 6.061], [4.533, 1.633, 5.551], [7.1, 2.083, 4.469], [2.609, 3.67, 6.867], [2.127, 9.785, 6.718], [7.738, 9.012, 7.956], [1.93, 9.225, 1.691], [6.085, 4.397, 4.984], [1.402, 9.726, 9.648], [9.809, 7.179, 7.841], [5.891, 7.241, 8.394], [7.742, 7.693, 5.503], [4.431, 9.812, 3.897], [8.003, 2.961, 2.279], [8.941, 5.542, 9.852], [10.3, 8.617, 5.742], [2.249, 1.691, 8.386], [9.881, 7.526, 1.109], [2.82, 4.006, 1.242], [6.542, 0.008, 9.644], [4.239, 5.71, 6.788], [5.044, 5.186, 2.583], [9.848, 6.547, 3.885], [2.117, 7.239, 3.876], [3.939, 8.883, 9.397], [10.245, 1.213, 1.641], [10.046, 10.374, 7.467], [2.109, 7.332, 6.77], [4.433, 0.379, 7.96], [9.05, 2.79, 7.568], [4.963, 8.773, 6.249], [6.787, 8.008, 2.558], [5.9, 3.292, 7.531], [1.591, 6.587, 1.399], [7.433, 0.895, 6.987], [6.468, 5.322, 10.098], [1.799, 9.79, 4.096], [5.124, 1.651, 2.842], [3.875, 4.811, 9.225], [9.375, 0.592, 4.957], [4.295, 10.517, 0.928], [1.138, 4.662, 3.166], [7.409, 0.283, 1.839], [6.911, 10.108, 4.669], [7.635, 2.25, 10.061], [0.634, 5.074, 6.229], [2.184, 1.945, 3.425], [4.396, 2.137, 9.833], [0.991, 4.525, 9.026], [7.273, 7.763, 0.063], [1.59, 7.051, 9.292], [5.75, 3.353, 0.967], [10.113, 4.202, 1.123], [7.646, 5.518, 7.359], [3.308, 4.519, 4.408], [4.127, 7.085, 1.238]], "Zr": [[0.257, 5.852, 10.489], [6.115, 8.275, 4.446], [7.938, 7.042, 8.772], [8.829, 1.16, 3.103], [5.604, 9.262, 8.16], [2.315, 5.536, 7.7], [8.429, 9.655, 6.091], [3.015, 5.724, 2.685], [7.93, 4.021, 0.367], [8.347, 9.02, 1.239], [8.436, 0.827, 8.778], [5.982, 1.224, 0.65], [3.079, 8.481, 5.29], [9.416, 4.673, 3.156], [0.802, 8.635, 7.841], [0.495, 8.046, 2.856], [6.106, 6.55, 1.326], [2.685, 8.064, 0.226], [5.634, 5.248, 8.171], [3.204, 0.404, 9.627], [7.525, 3.066, 6.259], [6.14, 3.488, 3.093], [1.123, 2.787, 1.887], [9.379, 6.317, 5.91], [1.545, 3.645, 4.948], [3.104, 0.264, 2.612], [0.563, 2.786, 8.022], [0.726, 0.176, 5.547], [4.104, 2.237, 7.325]]}}, "structure_relaxed_by_dft": {"cubic_cell_side_angstrom": 10.523, "positions_angstrom": {"Al": [[4.134, 3.69, 0.093], [4.662, 5.358, 5.125], [0.335, 0.411, 0.129], [5.6, 0.81, 4.406]], "O": [[9.527, 9.489, 2.9], [1.99, 1.244, 0.734], [10.326, 1.691, 9.522], [8.708, 4.477, 5.081], [7.629, 5.311, 2.084], [10.235, 2.811, 3.616], [9.31, 9.989, 10.29], [4.54, 6.969, 4.412], [0.86, 2.084, 6.061], [4.549, 1.632, 5.566], [7.091, 2.064, 4.446], [2.602, 3.674, 6.852], [2.134, 9.796, 6.719], [7.742, 9.037, 7.962], [1.908, 9.231, 1.698], [6.08, 4.384, 4.981], [1.391, 9.727, 9.655], [9.805, 7.199, 7.82], [5.905, 7.243, 8.376], [7.756, 7.701, 5.502], [4.446, 9.813, 3.89], [8.007, 2.974, 2.279], [8.946, 5.559, 9.854], [10.327, 8.653, 5.708], [2.25, 1.692, 8.378], [9.87, 7.521, 1.151], [2.815, 4.009, 1.23], [6.533, 10.517, 9.653], [4.239, 5.705, 6.788], [5.047, 5.189, 2.581], [9.84, 6.537, 3.901], [2.127, 7.243, 3.869], [3.925, 8.874, 9.378], [10.248, 1.213, 1.645], [10.047, 10.371, 7.47], [2.107, 7.33, 6.76], [4.435, 0.386, 7.963], [9.048, 2.797, 7.571], [4.957, 8.774, 6.247], [6.789, 8.0, 2.556], [5.902, 3.296, 7.531], [1.59, 6.593, 1.39], [7.433, 0.901, 6.987], [6.474, 5.326, 10.086], [1.823, 9.794, 4.098], [5.107, 1.649, 2.837], [3.882, 4.794, 9.216], [9.37, 0.621, 4.977], [4.286, 10.495, 0.922], [1.13, 4.661, 3.159], [7.405, 0.288, 1.846], [6.907, 10.108, 4.686], [7.635, 2.237, 10.073], [0.629, 5.078, 6.229], [2.192, 1.954, 3.427], [4.396, 2.131, 9.83], [0.993, 4.518, 9.028], [7.269, 7.771, 0.056], [1.588, 7.054, 9.288], [5.747, 3.357, 0.965], [10.108, 4.188, 1.112], [7.663, 5.53, 7.346], [3.309, 4.527, 4.403], [4.124, 7.087, 1.238]], "Zr": [[0.271, 5.837, 10.488], [6.125, 8.276, 4.448], [7.945, 7.053, 8.768], [8.828, 1.161, 3.114], [5.596, 9.265, 8.16], [2.311, 5.534, 7.692], [8.44, 9.657, 6.09], [3.013, 5.723, 2.676], [7.941, 4.018, 0.361], [8.342, 9.006, 1.261], [8.435, 0.804, 8.793], [5.975, 1.211, 0.65], [3.087, 8.482, 5.296], [9.41, 4.672, 3.155], [0.811, 8.64, 7.831], [0.478, 8.048, 2.89], [6.102, 6.549, 1.316], [2.678, 8.071, 0.237], [5.64, 5.255, 8.17], [3.193, 0.398, 9.62], [7.517, 3.027, 6.26], [6.138, 3.488, 3.085], [1.119, 2.79, 1.886], [9.351, 6.273, 5.922], [1.545, 3.645, 4.941], [3.103, 0.267, 2.611], [0.552, 2.78, 8.017], [0.734, 0.178, 5.538], [4.099, 2.246, 7.341]]}}, "run_times": ["melt and quench on the learned potential PET-MAD-S 1.6 (with VASP's single points, to correct its pressure), 6 runs (97 to 102 atoms): 6,710 to 9,706 s each on 4 vCPUs (AMD EPYC).", "r²SCAN+rVV10 relaxation in VASP, 6 runs (97 to 102 atoms): 257 to 945 s each on 16 vCPUs (AMD EPYC, Intel Xeon).", "r²SCAN response to a field in VASP, 4 runs (97 to 102 atoms): 1,031 to 1,952 s each on 16 vCPUs (AMD EPYC, Intel Xeon).", "r²SCAN+rVV10 force constants in VASP, 4 runs (97 to 102 atoms): 408 to 670 s each on 16 vCPUs (Intel Xeon).", "r²SCAN+rVV10 elastic constants in VASP, 6 runs (97 to 102 atoms): 753 to 1,122 s each on 16 vCPUs (AMD EPYC, Intel Xeon).", "HSE06 levels in VASP, 4 runs (97 to 102 atoms): 282 to 342 s each on 16 vCPUs (AMD EPYC, Intel Xeon).", "r²SCAN optical spectrum in VASP, 4 runs (97 to 102 atoms): 915 to 1,313 s each on 16 vCPUs (AMD EPYC)."]}